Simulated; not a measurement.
{"formula": "Ni2Cu2AuZn2", "space_group": "C2/m", "property": "relaxed structure and formation energy", "method": {"name": "r²SCAN", "program": "dft", "known_error": "On alloys and other crystals with few anions or none in our tests, it missed measured formation enthalpies by 0.05 eV per atom and volumes by 1.5% on average. Its competing phases and elements may have used any of our builds. Put on one zero, their energies agreed within 0.13 meV per atom in nine of ten, but about one magnetic run in fifty ended in another state."}, "notes": ["A learned potential took the relaxation's first steps, and DFT finished it. No distortion of lower symmetry was looked for, except any that an order of spins or orbitals brings, so the crystal may be unstable against one.", "The values with spin–orbit coupling rest on a further run, with no atom moved. All the others leave it out.", "The hull is built from a list of measured and predicted phases of these elements, in the same method. Most of those were relaxed by a learned potential and then loosely by DFT, which in a few left the potential's cell as it was.", "In our tests the cohesive energies of 22 transition metals missed by 0.4 eV per atom on average, and a compound carries its elements' errors in proportion.", "The states at the Fermi level are averaged over about 0.1 eV.", "Our list of phases has no other structure of this formula, so none was compared."], "structure": {"cell": {"a": 8.114, "b": 3.737, "c": 5.853, "beta": 98.87}, "sites": [["Ni", "4i", 0.2838, 0, 0.8439], ["Cu", "4i", 0.1443, 0, 0.4337], ["Au", "2a", 0, 0, 0], ["Zn", "4i", 0.4183, 0, 0.2843]], "relaxed_in": "r²SCAN", "before_relaxation": {"source": "a calculated one from the Alexandria database", "space_group": "C2/m", "cell": {"a": 8.277, "b": 3.803, "c": 5.87, "beta": 98.01}, "sites": [["Ni", "4i", 0.285, 0, 0.8438], ["Cu", "4i", 0.1442, 0, 0.434], ["Au", "2a", 0, 0, 0], ["Zn", "4i", 0.417, 0, 0.2836]]}}, "values": {"formation_energy_eV_per_atom": -0.077, "energy_above_hull_meV_per_atom": 88, "cohesive_energy_eV_per_atom": 3.43, "band_gap_eV": 0.0, "states_at_fermi_level_per_eV_per_atom": 0.46, "unenhanced_sommerfeld_coefficient_mJ_per_K2_per_mol_of_atoms": 1.1, "density_g_per_cm3": 10.84, "volume_Å3_per_atom": 12.52, "magnetic_order": "none", "formation_energy_with_spin_orbit_eV_per_atom": -0.086, "band_gap_with_spin_orbit_eV": 0.0, "states_at_fermi_level_with_spin_orbit_per_eV_per_atom": 0.47, "dimensions_of_bonding": 3, "is_polar": false, "nearest_neighbours_Å": {"Ni–Cu": 2.49, "Cu–Zn": 2.51, "Ni–Au": 2.61}, "neighbours": {"Ni": "3 Cu (1 at 2.49 and 2 at 2.60 Å), 4 Zn (2 at 2.52 and 2 at 2.64 Å), 3 Au (1 at 2.61 and 2 at 2.63 Å) and 2 Ni at 2.73 Å [cuboctahedron]", "Cu": "3 Ni (1 at 2.49 and 2 at 2.60 Å), 5 Zn (1 at 2.51, 2 at 2.59 and 2 at 2.67 Å), 3 Cu (2 at 2.57 and 1 at 2.58 Å) and 1 Au at 2.63 Å [cuboctahedron]", "Au": "6 Ni (2 at 2.61 and 4 at 2.63 Å), 2 Cu at 2.63 Å and 4 Zn at 2.65 Å [cuboctahedron]", "Zn": "5 Cu (1 at 2.51, 2 at 2.59 and 2 at 2.67 Å), 4 Ni (2 at 2.52 and 2 at 2.64 Å), 2 Au at 2.65 Å and 1 Zn at 2.66 Å [cuboctahedron]"}, "shortest_distances_of_other_pairs_Å": {"Au–Au": 3.74}, "lowest_mixture_of_other_formulas": [{"formula": "NiZn", "space_group": "P4/mmm", "share_of_atoms": 0.571, "formation_energy_eV_per_atom": -0.254, "structure_is_from": "the Materials Project"}, {"formula": "Cu3Au", "space_group": "Pm-3m", "share_of_atoms": 0.286, "formation_energy_eV_per_atom": -0.041, "structure_is_from": "the Materials Project"}, {"formula": "CuAu", "space_group": "P4/mmm", "share_of_atoms": 0.143, "formation_energy_eV_per_atom": -0.055, "structure_is_from": "the Materials Project"}], "energy_above_that_mixture_meV_per_atom": 88}, "notes_on_the_results": {"notes": ["The formation energy is relative to ferromagnetic fcc Ni, fcc Cu, fcc Au and hcp Zn.", "No lower state came from starting with parallel or opposed spins."]}, "run_times": {"relaxation_and_ground_state": ["The learned potential PET-OMat, first guess at the structure, which DFT may not use (7 atoms): 9 s on 4 vCPUs (AMD EPYC).", "r²SCAN single point, 8 runs (7 atoms): from 15 s (108 k-points, spin-polarised) to 42 s (400 k-points, spin-polarised, light settings) on 4 vCPUs (Intel Xeon), summing to 3.6 min.", "r²SCAN single point, 4 runs (14 atoms, 200 k-points, spin-polarised, light settings): 12 to 33 s each on 16 vCPUs, summing to 98 s.", "r²SCAN relaxation, 2 runs (7 atoms): 12 s (980 k-points, 4 steps) and 21 s (480 k-points, 6 steps) on 16 vCPUs.", "r²SCAN single point with band energies (7 atoms, 576 k-points, bands at 710 k-points): 26 s on 16 vCPUs (Intel Xeon).", "r²SCAN single point with density of states (7 atoms, 240 k-points, 1,920-point k-mesh for the density of states): 17 s on 16 vCPUs (Intel Xeon).", "r²SCAN+SOC single point with density of states (7 atoms, 240 k-points, 1,920-point k-mesh for the density of states): 52 s on 16 vCPUs (Intel Xeon).", "Together these used 75 vCPU-minutes."]}}